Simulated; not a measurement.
{"formula": "Hg3ZnS4", "space_group": "P-43m", "property": "point defect", "of": {"defect": "Li on Zn's site"}, "method": {"name": "HSE06 supercell at one k-point, with the atoms held where r²SCAN+rVV10 left them after a search in PBEsol, and corrected for its size", "program": "VASP 6.6.1, with our DFT code for the band gap and the permittivities, and pydefect 0.10.1 for the correction", "known_error": "Only two deep acceptors' levels were checked, which were 0.06 and 0.13 eV deeper than measured."}, "notes": ["Charges from +3 to −1 were calculated, in a supercell of 48 atoms whose images lie 10.0 Å apart. There, at one mean-value k-point, away from Γ, VASP relaxed 15 defect structures with PBEsol, and then, with r²SCAN+rVV10, the best at each charge that the defect held. A relaxation stops, often at its first step in the second functional, once it is predicted to gain under 4 meV more in the first or 8 meV in the second, and that gain is counted. One that runs out of steps may have up to 50 meV left. The size correction (after Kumagai and Oba) uses a static permittivity of 18.5, from our DFT code's perturbation theory with r²SCAN. That functional gives this crystal a direct gap of only 0.44 eV, so the permittivity is a rough one, from a coarse k-mesh that avoids the points of high symmetry.", "This Li has no valence electron left to give once the defect's charge is −1, so at +1 the further holes are on the host's atoms. Only the nearest neighbours are listed, so longer bonds may be left out."], "caution": "Some of these results are doubtful; see the notes after them.", "values": {"host_band_gap_eV": 1.04, "stable_charges": [1, -1], "transition_levels": [{"charges": "+1/-1", "above_valence_band_eV": 0.26, "below_conduction_band_eV": 0.78}]}, "structure": {"cell": {"a": 5.757}, "sites": [["Hg", "3c", 0, 0.5, 0.5], ["Zn", "1a", 0, 0, 0], ["S", "4e", 0.2343, 0.2343, 0.2343]], "relaxed_in": "r²SCAN+rVV10", "starting_structure": "a calculated one from the Alexandria database"}, "ground_state": {"method": "r²SCAN+rVV10", "program": "our DFT code", "energy_above_hull_meV_per_atom": 42, "magnetic_order": "none"}, "notes_on_the_results": {"notes": ["VASP then ran HSE06 on three of the defect's structures and on the perfect cell, with the atoms held. Those are the states that were stable in r²SCAN or might become so, and the hybrid hasn't tested any other charge. The valence-band top is the perfect cell's highest level, moved by r²SCAN's step from its k-point to the true top, and the gap of 1.0 eV is HSE06's by our DFT code. These values leave out spin–orbit coupling, which narrows the ground state's gap by 0.04 eV.", "As the Fermi level rises through the gap, the defect's charge goes from +1 to −1. (+1/−1) lies 0.26 eV above the valence-band top and 0.78 eV below the conduction-band bottom. It takes more than one electron at once (negative U), and there the charge 0 lies 0.23 eV higher by a hydrogen-like estimate.", "Counting from the valence-band top, the study from r²SCAN+rVV10's energies, in the same gap, has (+1/−1) at 0.14 eV.", "At a charge of −1, it has 4 S at 2.39 Å, where Zn had 4 S at 2.34 Å. At a charge of +1, it has 4 S at 2.28 to 2.39 Å, where Zn had 4 S at 2.34 Å, and lies 0.5 Å off the site, and 2 S atoms have moved 0.9 Å off their sites, and two S have formed a bond of 2.09 Å.", "At a charge of +2, HSE06 leaves a force of 0.7 eV/Å, net of any in the perfect cell, on an atom of a localised state that misses being stable by 0.18 eV, so that state might gain up to some tenths of an eV by relaxing.", "The remaining notes are on the crystal's structure and ground state.", "In r²SCAN+rVV10, a gap as narrow as this crystal's is often half the real one, or less."]}, "run_times": {"this_property": ["Our DFT code, r²SCAN single point, 2 runs (8 atoms): 4 s (54 k-points) and 6 s (256 k-points) on 4 vCPUs (AMD EPYC).", "Our DFT code, r²SCAN single point with band energies, 3 runs (8 atoms): from 5 s (128 k-points, bands at 2 k-points) to 12 s (128 k-points, bands at 48 k-points) on 4 vCPUs (AMD EPYC), summing to 25 s.", "Our DFT code, HSE06 single point with band energies (8 atoms, 5×5×5 k-mesh, bands at 2 k-points): 45 s on 16 vCPUs (AMD EPYC).", "Our DFT code, r²SCAN DFPT permittivity and Born charges with their ground state (8 atoms, 54 k-points): 1.7 min on 4 vCPUs (AMD EPYC).", "Our DFT code, r²SCAN DFPT Γ-point phonons with their ground state (8 atoms, 54 k-points): 9.4 min on 4 vCPUs (AMD EPYC).", "pydefect, finite-size charge corrections, 19 runs: 2 to 3 s each on 4 vCPUs, summing to 41 s.", "Its runs, timed or not, include those on the perfect crystal, and the semilocal search for the defect's structures."]}}